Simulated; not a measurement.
{"formula": "La4BiTe3", "space_group": "R-3m", "property": "plasma frequency and Fermi velocity", "method": {"name": "r²SCAN+rVV10", "program": "The DFT code and BoltzTraP2 26.3.1", "known_error": "In our tests on 28 metals, its plasma frequencies missed the measured ones by 13% in the median and were mostly too high, most of all in the magnets Fe and FeSn, at 1.7 and 2.6 times the measured."}, "notes": ["BoltzTraP2 interpolated the bands from 1456 irreducible k-points. The sums over the Fermi surface are at 300 K, without spin–orbit coupling. The plasma frequency is Drude's, unscreened. All electrons are taken to have one mean free path λ, which isn't calculated. Correlations that make electrons heavier are left out."], "values": {"plasma_frequency_eV": 3.84, "rms_fermi_velocity_1e5_m_per_s": 5.86, "resistivity_times_mean_free_path_1e-16_ohm_m2": 20.7, "lowest_plasma_frequency_eV": 3.48, "highest_plasma_frequency_eV": 4.01, "resistivity_times_mean_free_path_along_best_axis_1e-16_ohm_m2": 18.9, "resistivity_times_mean_free_path_along_worst_axis_1e-16_ohm_m2": 25.5}, "structure": {"cell": {"a": 4.607, "c": 44.885}, "sites": [["La", "6c", 0, 0, 0.126], ["La", "6c", 0, 0, 0.3754], ["Bi", "3a", 0, 0, 0], ["Te", "3b", 0, 0, 0.5], ["Te", "6c", 0, 0, 0.2491]], "relaxed_in": "r²SCAN+rVV10", "starting_structure": "a calculated one from the Alexandria database"}, "ground_state": {"method": "r²SCAN+rVV10", "program": "dft", "energy_above_hull_meV_per_atom": 4, "magnetic_order": "none"}, "notes_on_the_results": {"notes": ["The plasma frequency is 4.01 eV in the ab plane and 3.48 along c, with a root mean square of 3.84. On their own k-mesh, these sums have 0.57 states per eV and atom at the Fermi level.", "The resistivity times λ is 18.9 × 10⁻¹⁶ Ω m² in the ab plane and 25.5 along c, with a harmonic mean of 20.7."]}, "run_times": {"this_property": ["r²SCAN+rVV10 single point with band energies, 9 runs (8 atoms, 196 k-points): from 5 s (bands at 42 k-points) to 34 s (bands at 1,456 k-points) on 16 vCPUs, summing to 3.6 min.", "BoltzTraP2, band interpolation and Boltzmann transport, 5 runs (8 atoms, 6 bands): from 4 s (42 irreducible k-points) to 13 s (1,456 irreducible k-points) on 4 vCPUs, summing to 32 s.", "Together these used 60 vCPU-minutes."]}}